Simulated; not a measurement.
{"step": "SiI3OCH(CH2N(CH3)2)(CH3)* → dmap* + SiI3*", "abbreviations": {"dmap": "1-dimethylamino-2-propoxide, C5H12NO"}, "face": "NiSi(111)", "about": "Part of a network of reactions for the thermal atomic layer deposition of NiSi on itself. The slab was cut from the crystal at rev-vdW-DF2's lattice (a = 5.156, b = 3.364, c = 5.600 Å), and is 8.2 Å thick, with its lowest 57% of atoms held and Ni and Si outermost. In rev-vdW-DF2 it had the lowest surface energy, by only 1 to 3%, of 39 endings of 9 low-index faces that aren't polar, each in its smallest cell, at chemical potentials midway between those of the film's equilibria with its two neighbouring solids. In rev-vdW-DF2's tests of this slab with Cl, CO and an adatom, a finer k-mesh than the energies' moved an energy of adsorption by up to 0.01 eV (0.8%), a wider cell (where the site was the same) by 0.009 eV (0.7%), and more held layers by 0.03 eV (2.3%), where the percentages are of those energies' mean size.", "method": "Plane-wave PAW DFT in our DFT code. rev-vdW-DF2 made the structures and vibrations, from starts that learned potentials proposed, and r²SCAN+rVV10, optB88-vdW and RPBE are single points on those structures. optB88-vdW is close kin to rev-vdW-DF2, so their agreement shows little, and RPBE has no dispersion, so it binds large fragments too weakly. A star marks what is adsorbed. Each fragment is alone in its cell on a clean face, where a film that grows is crowded and rough. Energies are electronic, with no zero-point energy unless they say so. The slab is Ni56Si64, with its lowest 68 atoms held, in a cell of 1.54 nm² by 27.5 Å, with a dipole correction. Its k-mesh is 2×2 shifted for structures and 3×3 shifted for energies, which are extrapolated from a Gaussian smearing of 0.2 eV. Each energy had a search for lower electronic states. rev-vdW-DF2's also tested for a magnet, and the other methods have spin only where it found one. Wavenumbers are with the slab held still, so by the reduced mass the stretch of a bond to one of its atoms is too low, by up to about half where that atom is much the lighter. Reactants and products are each at their lowest found, and apart, from runs that aren't among those timed here. For a metal complex that any cycle doses, a whole silane, H2, O2, O3 and N2O, that is only among the forms in which it lands from the gas. Free molecules and solids were relaxed in rev-vdW-DF2 too, in cells and meshes of their own, and each method has one cutoff for them and the slab. Atoms count as bonded within 1.22 times the sum of their covalent radii plus 0.1 Å, and hollows of different stacking aren't told apart.", "search": "The learned potential PET-MAD began 36 scans and 80 guesses with the bonds half made, and refined the lowest. Another learned potential climbed from 32 copies of the lowest tops. DFT tried 4 of the lowest paths, and a lower one may exist. Moves between sites and conformers are taken to be faster than the step. One calculator jumped between all these structures, which is the likely cause of any warning on its trajectory's energy.", "known_errors": ["Against 15 barriers of small molecules on Ru, Rh, Ir and NiAl, derived from measurements (three are those of functionals that match molecular beams, one of them RPBE), the mean absolute error was 0.41 eV (46% of the mean size) in rev-vdW-DF2, 0.50 (55%) in r²SCAN+rVV10, 0.35 (39%) in optB88-vdW and 0.16 (18%) in RPBE. On average rev-vdW-DF2 put the 7 from the gas 0.56 eV (77%) too low, the 5 splittings on the surface 0.29 eV (31%) too low and the 3 recombinations 0.28 eV (22%) too high. In rev-vdW-DF2, 29 differences between them of over 0.2 eV (0.87 on average) were 58% off, and 86% had the right sign. So rev-vdW-DF2 missed our pass mark (0.2 eV and 25%, with differences under 50% off and 85% right in sign). RPBE met it. Trends between faces are barely tested. No measured case had a halogen, a precursor or a large ligand, or was on Mo or a silicide.", "A random 162 steps were searched again on PET-MAD alone, about three times as hard and from another seed. In rev-vdW-DF2 its top was over 0.1 eV lower (about 14% of a typical barrier) in 24, and that much higher in 11. Only 10 of the lower ones were converged saddles that lead to the products, and those were at most 0.5 eV lower.", "As a test of the program alone, VASP made r²SCAN+rVV10 single points on the same structures for 1099 steps of smaller fragments without spin. Its barriers differed from our DFT code's by a mean 0.004 eV (0.6% of their mean size), and by at most 0.03."], "outcome": "On the lowest proposed path DFT couldn't converge this step's saddle, so the barrier is only an estimate, which may be too high or too low. The top is no stationary point: DFT relaxed it with its reacting coordinates held where PET-MAD's path was highest, and with springs on any other bond within the adsorbate that was about to part. Its distances from the slab were held too, as a first relaxation slid away from that point or was otherwise unsound. ", "reaction_energy_eV": {"rev-vdW-DF2": -1.17, "r²SCAN+rVV10": -1.24, "optB88-vdW": -1.11, "RPBE": -0.9, "range": "0.34 eV, 31% of their mean size (0.13 eV without RPBE)", "signs": "agree"}, "in_rev-vdW-DF2": {"apart": {"SiI3OCH(CH2N(CH3)2)(CH3)*": "N to 1 Si; I to 1 Si", "dmap*": "O to 1 Si; N to 1 Si", "SiI3*": "Si to 1 Ni; I to 1 Si"}, "at_the_top": {"bonds_to_the_slab_Å": {"N10–Si(s)": [2.04], "I22–Ni(s)": [2.74]}, "own_bonds_Å": {"C1–C5": 1.52, "C5–C7": 1.53, "C7–N10": 1.52, "N10–C11": 1.49, "N10–C15": 1.49, "C5–O19": 1.43, "O19–Si20": 1.74, "Si20–I21": 2.48, "Si20–I22": 2.53, "Si20–I23": 2.49}, "bader_charge_e": -0.19, "bader_charges_e": {"C1": 0.0, "C5": 0.49, "C7": 0.26, "N10": -1.11, "C11": 0.26, "C15": 0.26, "O19": -1.33, "Si20": 1.73, "I21": -0.37, "I22": -0.26, "I23": -0.45}, "work_function_eV": {"clean": 4.92, "with_it": 4.01}, "d_band_centre_of_the_bonded_atoms_when_clean_eV": -2.01, "largest_move_of_a_slab_atom_Å": 0.19, "wavenumbers_cm-1": "41i 7i 19 31 37 46 61 72 76 88 118 121 150 170 198 213 236 243 249 289 315 339 346 368 384 454 470 513 521 536 803 851 883 903 951 981 1035 1078 1088 1118 1136 1173 1198 1239 1293 1321 1349 1364 1381 1393 1414 1422 1424 1432 1440 1441 1453 2793 2917 2923 2941 2944 2976 3001 3008 3019 3026 3034 3089"}}, "notes": ["SiI3OCH(CH2N(CH3)2)(CH3)* is taken as it lands from the gas, with no full bond from its Si to the slab. A form with one may be much lower, and may be the one in which it lands on another face.", "Whatever has over nine atoms other than H is in a wider cell than the rest. Each energy is taken against its own cell's clean slab."], "doubts": ["Some of these results are doubtful; see the notes after them."], "notes_on_the_results": {"doubts": ["On PET-MAD the molecule broke as it landed in 12 of 112 tries, so it probably also has a faster way to split than this one."]}, "run_times": ["a search for a fragment's poses with the learned potential PET-MAD (143 atoms): 1,687 s on 16 vCPUs (Intel Xeon).", "a search for a step's saddles with the learned potential PET-MAD (143 atoms): 5,760 s on 16 vCPUs (AMD EPYC).", "rev-vdW-DF2 search for a saddle and its ends in our DFT code, with the learned potential PET-MAD choosing the steps (143 atoms): 11,159 s on 16 vCPUs (Intel Xeon).", "rev-vdW-DF2 relaxation of a slab in our DFT code (120 atoms): 55 s on 16 vCPUs (AMD EPYC).", "rev-vdW-DF2 single point on a slab in our DFT code, with a search for lower electronic states, 3 runs (120 to 143 atoms): 36 to 526 s each on 16 vCPUs (AMD EPYC).", "r²SCAN+rVV10 single point on a slab in our DFT code, with a search for lower electronic states, 2 runs (120 to 143 atoms): 214 to 499 s each on 16 vCPUs (AMD EPYC, Intel Xeon).", "optB88-vdW single point on a slab in our DFT code, with a search for lower electronic states, 2 runs (120 to 143 atoms): 69 to 250 s each on 16 vCPUs (AMD EPYC, Intel Xeon).", "RPBE single point on a slab in our DFT code, with a search for lower electronic states, 2 runs (120 to 143 atoms): 54 to 178 s each on 16 vCPUs (AMD EPYC, Intel Xeon).", "searches for saddles and their ends with a learned potential, and not DFT (143 atoms): 24 s on one shared H100.", "rev-vdW-DF2 relaxation of a held top in our DFT code, with the learned potential PET-MAD choosing the steps (143 atoms): 114 s on 16 vCPUs (AMD EPYC).", "rev-vdW-DF2 force constants of an adsorbate by finite differences in our DFT code, 4 runs (143 atoms): 1,640 to 2,897 s each on 16 vCPUs (AMD EPYC, Intel Xeon)."]}